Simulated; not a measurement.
{"formula": "BaGa3Al", "space_group": "I4mm", "property": "relaxed structure and formation energy", "method": {"name": "r²SCAN", "program": "dft", "known_error": "On alloys and other crystals with few anions or none in our tests, it missed measured formation enthalpies by 0.05 eV per atom and volumes by 1.5% on average. Its competing phases and elements may have used any of our builds. Put on one zero, their energies agreed within 0.13 meV per atom in nine of ten, but about one magnetic run in fifty ended in another state."}, "notes": ["A learned potential took the relaxation's first steps, and DFT finished it. No distortion of lower symmetry was looked for, except any that an order of spins or orbitals brings, so the crystal may be unstable against one.", "The hull is built from a list of measured and predicted phases of these elements, in the same method. Most of those were relaxed by a learned potential and then loosely by DFT, which in a few left the potential's cell as it was.", "The states at the Fermi level are averaged over about 0.1 eV.", "A label such as Ga1 counts that element's sites, in the structure's order.", "The formation energy is relative to bcc Ba, α-Ga and fcc Al.", "Our list of phases has no other structure of this formula, so none was compared."], "values": {"formation_energy_eV_per_atom": -0.455, "energy_above_hull_meV_per_atom": 18, "cohesive_energy_eV_per_atom": 3.28, "band_gap_eV": 0.0, "states_at_fermi_level_per_eV_per_atom": 0.26, "unenhanced_sommerfeld_coefficient_mJ_per_K2_per_mol_of_atoms": 0.62, "density_g_per_cm3": 5.47, "volume_Å3_per_atom": 22.69, "magnetic_order": "none", "dimensions_of_bonding": 3, "is_polar": true, "nearest_neighbours_Å": {"Ga–Al": 2.64, "Ba–Ga": 3.49}, "neighbours": {"Ba": "12 Ga (4 at 3.49, 4 at 3.52 and 4 at 3.56 Å) and 4 Al at 3.52 Å", "Ga1": "1 Al at 2.64 Å, 4 Ga at 2.68 Å and 4 Ba at 3.49 Å", "Ga2": "2 Al at 2.67 Å, 6 Ga (2 at 2.68 and 4 at 3.25 Å) and 4 Ba (2 at 3.52 and 2 at 3.56 Å)", "Al": "5 Ga (1 at 2.64 and 4 at 2.67 Å) and 4 Ba at 3.52 Å"}, "lowest_mixture_of_other_formulas": [{"formula": "BaGa4", "space_group": "I4/mmm", "share_of_atoms": 0.5, "formation_energy_eV_per_atom": -0.509, "structure_is_from": "the Materials Project"}, {"formula": "BaGa2Al2", "space_group": "I4/mmm", "share_of_atoms": 0.5, "formation_energy_eV_per_atom": -0.438, "structure_is_from": "the Materials Project"}], "energy_above_that_mixture_meV_per_atom": 18}, "structure": {"cell": {"a": 4.591, "c": 10.766}, "sites": [["Ba", "2a", 0, 0, 0], ["Ga", "2a", 0, 0, 0.3812], ["Ga", "4b", 0, 0.5, 0.2522], ["Al", "2a", 0, 0, 0.6261]], "relaxed_in": "r²SCAN", "before_relaxation": {"source": "a calculated one from the Alexandria database", "space_group": "I4mm", "cell": {"a": 4.639, "c": 10.851}, "sites": [["Ba", "2a", 0, 0, 0], ["Ga", "2a", 0, 0, 0.3811], ["Ga", "4b", 0, 0.5, 0.2514], ["Al", "2a", 0, 0, 0.6267]]}}, "notes_on_the_results": {"notes": ["The relaxed crystal is itself among the listed phases, one from Alexandria.", "No moments survive from a start with parallel spins.", "Its electrons could fill whole bands, but these overlap the next by at least 1.15 eV."]}, "run_times": {"relaxation_and_ground_state": ["The learned potential PET-MAD, first guess at the structure, which DFT may not use (5 atoms): 10 s on 4 vCPUs (Intel Xeon).", "r²SCAN single point, 4 runs (5 atoms): from 6 s (288 k-points, light settings) to 11 s (864 k-points) on 4 vCPUs (AMD EPYC), summing to 34 s.", "r²SCAN relaxation (5 atoms, 400 k-points, 5 steps): 15 s on 4 vCPUs (AMD EPYC).", "r²SCAN single point with band energies (5 atoms, 400 k-points, bands at 184 k-points): 76 s on 4 vCPUs (Intel Xeon).", "Together these used 9.0 vCPU-minutes."]}}